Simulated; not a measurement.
{"formula": "NaCd2Zn2P3", "space_group": "R-3m", "property": "electric field gradients and quadrupole couplings", "method": {"name": "r²SCAN", "program": "dft", "known_error": "In our tests on 74 crystals, 83 quadrupole couplings of various elements lay typically 10% from the measured ones, and within 25% four times in five, though small ones can be far off."}, "notes": ["The gradients are for atoms at rest. Vzz is the tensor's principal value of largest size. A coupling is the size of eQVzz/h, for the isotope's tabulated quadrupole moment Q (Stone, IAEA, INDC(NDS)-0833, 2021). A site's number counts its element's sites in the structure's order."], "values": {"sites": {"Na": {"Vzz_1e21_V_per_m2": -0.195, "asymmetry": 0.0, "Vzz_axis": "along c", "isotope": "23Na", "quadrupole_coupling_size_MHz": 0.49, "highest_NQR_line_MHz": 0.245}, "Cd": {"Vzz_1e21_V_per_m2": -5.41, "asymmetry": 0.0}, "Zn": {"Vzz_1e21_V_per_m2": 13.7, "asymmetry": 0.0, "isotope": "67Zn", "quadrupole_coupling_size_MHz": 40.3, "highest_NQR_line_MHz": 12.1}, "P1": {"Vzz_1e21_V_per_m2": 0.88, "asymmetry": 0.0}, "P2": {"Vzz_1e21_V_per_m2": 0.81, "asymmetry": 0.0}}}, "structure": {"cell": {"a": 4.065, "c": 35.03}, "sites": [["Na", "3a", 0, 0, 0], ["Cd", "6c", 0, 0, 0.2023], ["Zn", "6c", 0, 0, 0.396], ["P", "3b", 0, 0, 0.5], ["P", "6c", 0, 0, 0.2765]], "relaxed_in": "r²SCAN", "starting_structure": "a calculated one, made by putting other elements into a structure from the Materials Project or the Crystallography Open Database and relaxing it with the learned potential PET-OMat"}, "ground_state": {"method": "r²SCAN", "program": "dft", "energy_above_hull_meV_per_atom": 0, "magnetic_order": "none"}, "notes_on_the_results": {"notes": ["The remaining notes are on the crystal's structure and ground state.", "At its size, the gap in r²SCAN is typically 20 to 40% too narrow, by our tests, and can be under half the real one."]}, "run_times": {"this_property": ["r²SCAN single point with electric field gradients (8 atoms, 338 k-points): 15 s on 4 vCPUs (Intel Xeon)."]}}